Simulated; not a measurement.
{"formula": "CuInHfTe3", "space_group": "Cmcm", "property": "spin–orbit splittings at the band edges", "method": {"name": "r²SCAN with spin–orbit coupling", "program": "dft", "known_error": "In our tests on 11 semiconductors with no atom heavier than tellurium, r²SCAN's split-off energies were typically 5% under the measured ones (in Carrier and Wei, arXiv:cond-mat/0403409), while its gaps are usually too narrow, and its spin splittings have had only one test against measurement (Sakano et al., arXiv:1205.3005)."}, "notes": ["The bands, and so the gap, were made self-consistent with spin–orbit coupling, with no atom moved.", "The remaining notes are on the crystal's structure and ground state.", "r²SCAN+rVV10 puts Cu's and Ag's filled d levels too high, so such a compound's gap is typically 0.6 to 1.1 eV too narrow, and can close.", "With spin–orbit coupling a gap in r²SCAN+rVV10 is usually too narrow, so it needn't be nearer the real one than the gap without."], "values": {"r²SCAN_gap_without_the_coupling_eV": 0.17, "r²SCAN_gap_with_the_coupling_eV": 0.0}, "structure": {"cell": {"a": 4.05, "b": 14.933, "c": 10.677}, "sites": [["Cu", "4c", 0, 0.466, 0.25], ["In", "4c", 0, 0.7536, 0.25], ["Hf", "4a", 0, 0, 0], ["Te", "4c", 0, 0.0749, 0.25], ["Te", "8f", 0, 0.3656, 0.0531]], "relaxed_in": "r²SCAN+rVV10", "starting_structure": "a calculated one from the Open Quantum Materials Database"}, "ground_state": {"method": "r²SCAN+rVV10", "program": "dft", "energy_above_hull_meV_per_atom": 70, "magnetic_order": "none"}, "notes_on_the_results": {"notes": ["With the coupling any gap is under 0.05 eV in this functional, so there are no band edges to tell of.", "HSE06 with the coupling keeps a gap, of 0.26 eV."]}, "run_times": {"this_property": ["r²SCAN single point, 2 runs (12 atoms): 14 s (48 k-points) and 23 s (120 k-points) on 4 vCPUs (Intel Xeon).", "r²SCAN single point with band energies (12 atoms, 96 k-points, bands at 99 k-points): 12 s on 16 vCPUs (AMD EPYC).", "r²SCAN single point with band energies (12 atoms, 96 k-points, bands at 18 k-points): 27 s on 4 vCPUs (Intel Xeon).", "r²SCAN+SOC single point with band energies (12 atoms, 81 k-points, with a search for the band edges over many further k-points): 15 s on 16 vCPUs (AMD EPYC).", "Together these used 11 vCPU-minutes."]}}